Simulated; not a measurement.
{"formula": "Cu3NbS4", "space_group": "P-43m", "property": "point defect", "of": {"defect": "W on Nb's site"}, "method": {"name": "HSE06 supercell at one k-point, with the atoms held where r²SCAN left them after a search in PBEsol, and corrected for its size", "program": "VASP 6.6.1, with our DFT code for the band gap and the permittivities, and pydefect 0.10.1 for the correction", "known_error": "Twenty donors' levels were 0.13 eV from measured ones on average, but the eight deeper than 0.1 eV were 0.3 off and the worst 1.2."}, "notes": ["Charges from +1 to −1 were calculated, in a supercell of 48 atoms whose images lie 9.5 Å apart. There, at one mean-value k-point, away from Γ, VASP relaxed nine defect structures with PBEsol, and then, with r²SCAN, the best at each charge that the defect held. A relaxation stops, often at its first step in the second functional, once it is predicted to gain under 4 meV more in the first or 8 meV in the second, and that gain is counted. One that runs out of steps may have up to 50 meV left. The size correction (after Kumagai and Oba) uses a static permittivity of 6.4.", "Where W has a partly filled d or f shell, its levels are less sure, since its structures and spins are r²SCAN's, and a hybrid too can misplace such a shell.", "Only the nearest neighbours are listed, so longer bonds may be left out.", "The remaining notes are on the crystal's structure and ground state.", "r²SCAN puts Cu's and Ag's filled d levels too high, so such a compound's gap is typically 0.6 to 1.1 eV too narrow, and can close."], "caution": "Some of these results are doubtful; see the notes after them.", "values": {"host_band_gap_eV": 2.63, "stable_charges": [1, 0], "transition_levels": [{"charges": "+1/0", "above_valence_band_eV": 1.69, "below_conduction_band_eV": 0.94}]}, "structure": {"cell": {"a": 5.485}, "sites": [["Cu", "3c", 0, 0.5, 0.5], ["Nb", "1b", 0.5, 0.5, 0.5], ["S", "4e", 0.2568, 0.2568, 0.2568]], "relaxed_in": "r²SCAN", "starting_structure": "a measured one from the Crystallography Open Database"}, "ground_state": {"method": "r²SCAN", "program": "our DFT code", "energy_above_hull_meV_per_atom": 0, "magnetic_order": "none"}, "notes_on_the_results": {"notes": ["VASP then ran HSE06 on three of the defect's structures and on the perfect cell, with the atoms held. Those are the states that were stable in r²SCAN or might become so, and the hybrid hasn't tested any other charge. The valence-band top is the perfect cell's highest level, moved by r²SCAN's step from its k-point to the true top, and the gap of 2.6 eV is HSE06's by our DFT code.", "As the Fermi level rises through the gap, the defect's charge goes from +1 to 0. (+1/0) lies 1.69 eV above the valence-band top and 0.94 eV below the conduction-band bottom. No negative state was found to be stable in the gap (though the crossing (0/−1) lies only 0.02 eV inside the conduction band).", "Counting from the valence-band top, the study from r²SCAN's energies, in the same gap, has (+1/0) at 1.83 eV; (0/−1) at 2.53 eV.", "At a charge of +1, it has 4 S at 2.26 Å and 6 Cu at 2.72 Å, where Nb had 4 S at 2.31 Å and 6 Cu at 2.74 Å. At a charge of 0, with one unpaired electron and 69% of the atoms' spin on one W, it has 4 S at 2.28 Å and 6 Cu at 2.73 Å, where Nb had 4 S at 2.31 Å and 6 Cu at 2.74 Å.", "HSE06 often makes so wide a gap too narrow, by a few tenths of an eV or, in the widest, by over 2 eV, so levels may lie further from one edge or both than is given, and one just inside the true gap may be missed."]}, "run_times": {"this_property": ["Our DFT code, r²SCAN single point (8 atoms, 54 k-points): 7 s on 4 vCPUs (AMD EPYC).", "Our DFT code, HSE06 single point with band energies (8 atoms, 54 k-points, bands at 5 k-points): 41 s on 16 vCPUs (AMD EPYC).", "Our DFT code, r²SCAN single point with band energies (8 atoms, 108 k-points, bands at 4 k-points): 8 s on 4 vCPUs (AMD EPYC).", "Our DFT code, r²SCAN DFPT Γ-point phonons, permittivity and Born charges with their ground state (8 atoms, 5×5×5 k-mesh, further k-points of its own for the field's response): 19 s on 16 vCPUs (AMD EPYC).", "pydefect, finite-size charge corrections, 11 runs: 2 to 4 s each on 4 vCPUs, summing to 27 s.", "Its runs, timed or not, include those on the perfect crystal, and the semilocal search for the defect's structures."]}}